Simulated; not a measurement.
{"formula": "K5Na3Mo4O16", "space_group": "P1", "property": "relaxed structure and formation energy", "method": {"name": "r²SCAN", "program": "dft", "known_error": "On oxides and halides in our tests, it missed measured formation enthalpies by 0.07 eV per atom and volumes by 1% on average. Its competing phases and elements may have used any of our builds. Put on one zero, their energies agreed within 0.13 meV per atom in nine of ten, but about one magnetic run in fifty ended in another state."}, "notes": ["The hull is built from a list of measured and predicted phases of these elements, in the same method. Most of those were relaxed by a learned potential and then loosely by DFT, which in a few left the potential's cell as it was.", "In our tests the cohesive energies of 22 transition metals missed by 0.4 eV per atom on average, and a compound carries its elements' errors in proportion.", "A label such as K1 counts that element's sites, in the structure's order.", "The formation energy is relative to bcc K, bcc Na, bcc Mo and O₂ molecules.", "Our list of phases has no other structure of this formula, so none was compared.", "In a wide-gap oxide of Ti, V, Nb, Ta, Mo or W, the gap in r²SCAN is typically 0 to 15% below the measured edge of absorption, by our tests."], "caution": "Some of these results are doubtful; see the notes after them.", "structure": {"cell": {"a": 5.924, "b": 5.942, "c": 15.027, "alpha": 90.99, "beta": 89.56, "gamma": 119.13}, "sites": [["K", "1a", 0, 0, 0], ["K", "1a", 0.092, 0.0808, 0.4989], ["K", "1a", 0.4081, 0.7124, 0.1714], ["K", "1a", 0.6388, 0.3052, 0.8316], ["K", "1a", 0.7844, 0.4251, 0.3357], ["Na", "1a", 0.3369, 0.6683, 0.6787], ["Na", "1a", 0.705, 0.3585, 0.082], ["Na", "1a", 0.725, 0.3771, 0.5894], ["Mo", "1a", 0.0089, 1.0139, 0.7227], ["Mo", "1a", 0.0715, 0.0484, 0.2226], ["Mo", "1a", 0.3383, 0.6676, 0.9411], ["Mo", "1a", 0.4262, 0.7346, 0.4535], ["O", "1a", 0.0015, 0.5327, 0.9578], ["O", "1a", 0.0516, 0.1085, 0.8353], ["O", "1a", 0.1559, 0.5929, 0.5263], ["O", "1a", 0.3021, 0.225, 0.6675], ["O", "1a", 0.3169, 0.6342, 0.3435], ["O", "1a", 0.4117, 0.202, 0.2104], ["O", "1a", 0.4311, 0.7103, 0.8283], ["O", "1a", 0.4519, 0.4808, 0.9964], ["O", "1a", 0.4876, 0.973, -0.0041], ["O", "1a", 0.5732, 0.0733, 0.4673], ["O", "1a", 0.6389, 0.6221, 0.4865], ["O", "1a", 0.7585, 0.0526, 0.6735], ["O", "1a", 0.9464, 0.6915, 0.7081], ["O", "1a", 0.9367, 0.7466, 0.1657], ["O", "1a", 0.9529, 0.2314, 0.1678], ["O", "1a", 0.9652, 0.994, 0.3335]], "relaxed_in": "r²SCAN", "before_relaxation": {"source": "a calculated one from the Materials Project", "space_group": "P1", "cell": {"a": 6.12, "b": 6.121, "c": 15.351, "alpha": 90.3, "beta": 90.06, "gamma": 119.95}, "sites": [["K", "1a", 0, 0, 0], ["K", "1a", 0.0484, 0.0487, 0.5006], ["K", "1a", 0.3849, 0.7109, 0.1684], ["K", "1a", 0.6375, 0.3006, 0.8334], ["K", "1a", 0.7472, 0.4103, 0.3344], ["Na", "1a", 0.3428, 0.6713, 0.6754], ["Na", "1a", 0.6923, 0.3555, 0.0843], ["Na", "1a", 0.6926, 0.3555, 0.5849], ["Mo", "1a", 0.0004, 0.9955, 0.7228], ["Mo", "1a", 0.0517, 0.047, 0.2233], ["Mo", "1a", 0.3332, 0.6638, 0.9421], ["Mo", "1a", 0.3839, 0.7147, 0.4467], ["O", "1a", 0.001, 0.5087, 0.9645], ["O", "1a", 0.0596, 0.0747, 0.8359], ["O", "1a", 0.0888, 0.5716, 0.505], ["O", "1a", 0.2987, 0.1422, 0.6664], ["O", "1a", 0.3233, 0.6351, 0.3335], ["O", "1a", 0.386, 0.2033, 0.2036], ["O", "1a", 0.4047, 0.7175, 0.8278], ["O", "1a", 0.4605, 0.4837, 0.9913], ["O", "1a", 0.4775, 0.9606, 0.0003], ["O", "1a", 0.5411, 0.0498, 0.4649], ["O", "1a", 0.5676, 0.5878, 0.4933], ["O", "1a", 0.8132, 0.1182, 0.6756], ["O", "1a", 0.8465, 0.6609, 0.7033], ["O", "1a", 0.9069, 0.7485, 0.1662], ["O", "1a", 0.9239, 0.2289, 0.1758], ["O", "1a", 0.973, 0.9879, 0.336]]}}, "values": {"formation_energy_eV_per_atom": -2.26, "energy_above_hull_meV_per_atom": 6, "cohesive_energy_eV_per_atom": 4.95, "band_gap_eV": 4.77, "gap_is_direct": false, "least_direct_gap_eV": 4.85, "density_g_per_cm3": 3.25, "volume_Å3_per_atom": 16.5, "magnetic_order": "none", "dimensions_of_bonding": 3, "is_polar": true, "nearest_neighbours_Å": {"Mo–O": 1.75, "Na–O": 2.3, "K–O": 2.55}, "neighbours": {"K1": "9 O at 2.55 to 3.23 Å [2 more O at 3.81 to 3.91 Å]", "K2 and K3": "9 O at 2.57 to 3.28 Å [2 more O at 3.74 to 3.84 Å]", "K4 and K5": "10 O at 2.68 to 3.54 Å [more O from 4.14 Å]", "Na1": "5 O at 2.30 to 2.54 Å [NaO₅ trigonal bipyramid]", "Na2": "6 O at 2.35 to 2.46 Å [NaO₆ octahedron, angles 82 to 98°]", "Na3": "6 O at 2.36 to 2.50 Å [NaO₆ octahedron, angles 81 to 102°]", "Mo1, Mo2, Mo3 and Mo4": "4 O at 1.75 to 1.78 Å [MoO₄ tetrahedron, angles 106 to 114°]", "O1 and O11": "1 Mo at 1.77 Å, 1 Na at 2.36 to 2.43 Å and 3 K (2 at 2.68 to 2.85 and 1 at 3.23 to 3.28 Å)", "O2 and O16": "1 Mo at 1.75 to 1.76 Å and 3 K (1 at 2.55 to 2.57 and 2 at 3.01 to 3.22 Å)", "O3, O4 and O12": "1 Mo at 1.78 Å, 2 Na at 2.41 to 2.54 Å and 2 K at 2.76 to 3.23 Å", "O5": "1 Mo at 1.77 Å and 3 K (1 at 2.64, 1 at 2.77 and 1 at 3.54 Å)", "O6 and O10": "1 Mo at 1.77 Å, 1 Na at 2.40 to 2.46 Å and 3 K at 2.70 to 3.11 Å", "O7": "1 Mo at 1.76 Å, 1 Na at 2.30 Å and 2 K at 3.13 and 3.19 Å", "O8, O9, O14 and O15": "1 Mo at 1.77 to 1.78 Å, 1 Na at 2.35 to 2.37 Å and 4 K at 2.81 to 3.21 Å", "O13": "1 Mo at 1.78 Å, 2 Na at 2.42 and 2.43 Å and 1 K at 2.84 Å"}, "shortest_distances_of_other_pairs_Å": {"K–Mo": 3.36, "Na–Mo": 3.42, "Na–Na": 3.44, "K–Na": 3.55}, "lowest_mixture_of_other_formulas": [{"formula": "K2MoO4", "space_group": "C2/m", "share_of_atoms": 0.625, "formation_energy_eV_per_atom": -2.282, "structure_is_from": "the Materials Project"}, {"formula": "Na2MoO4", "space_group": "Fd-3m", "share_of_atoms": 0.375, "formation_energy_eV_per_atom": -2.239, "structure_is_from": "the Materials Project"}], "energy_above_that_mixture_meV_per_atom": 6}, "notes_on_the_results": {"notes": ["DFT reaches this structure both by itself and after a learned potential has taken the relaxation's first steps. No distortion of lower symmetry was looked for, except any that an order of spins or orbitals brings, so the crystal may be unstable against one.", "The crystal's relaxation moved far from the starting structure.", "Through its 5 O, Na1 shares an edge with 1 Na, and corners with 2 Na (Na–O–Na 95 to 109°) and 5 Mo. Through its 6 O, Na2 shares corners with 6 Mo. Through its 6 O, Na3 shares an edge with 1 Na, and corners with 2 Na (Na–O–Na 95 to 109°) and 6 Mo. Through its 4 O, Mo1 shares corners with 6 Na. Through its 4 O, Mo2 shares corners with 3 Na. Through their 4 O, Mo3 and Mo4 each share corners with 4 Na. That count leaves out K.", "No moments survive from a start with parallel spins.", "The band gap is indirect, from Γ to the zone-boundary point k = (0.5, 0, −0.5). The least direct gap lies at the zone-boundary point k = (0.5, 0, −0.5). Here k is in the reciprocal axes of the conventional cell."]}, "run_times": {"relaxation_and_ground_state": ["The learned potential PET-MAD, first guess at the structure, which DFT may not use (28 atoms): 22 s on 4 vCPUs (AMD EPYC).", "r²SCAN single point, 3 runs (28 atoms): from 13 s (24 k-points, spin-polarised) to 22 s (96 k-points) on 16 vCPUs (AMD EPYC), summing to 49 s.", "r²SCAN relaxation, 2 runs (28 atoms): 11 s (24 k-points, 5 steps) and 22 s (16 k-points, 11 steps) on 16 vCPUs.", "r²SCAN single point with band energies, 2 runs (28 atoms, 24 k-points): 15 s (bands at 30 k-points) and 47 s (bands at 102 k-points) on 16 vCPUs.", "Together these used 40 vCPU-minutes."]}}